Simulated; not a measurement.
{"formula": "La5Zn3", "space_group": "I4/mcm", "property": "plasma frequency and Fermi velocity", "method": {"name": "r²SCAN", "program": "The DFT code and BoltzTraP2 26.3.1", "known_error": "In our tests on 28 metals, its plasma frequencies missed the measured ones by 13% in the median and were mostly too high, most of all in the magnets Fe and FeSn, at 1.7 and 2.6 times the measured."}, "notes": ["BoltzTraP2 interpolated the bands from 828 irreducible k-points. The sums over the Fermi surface are at 300 K, without spin–orbit coupling. The plasma frequency is Drude's, unscreened. All electrons are taken to have one mean free path λ, which isn't calculated. Correlations that make electrons heavier are left out.", "These are the figures of the magnetic order that is given, and can change much with that order."], "caution": "The crystal's structure or ground state is in some doubt; see the notes after the results.", "structure": {"cell": {"a": 12.453, "c": 5.905}, "sites": [["La", "4b", 0, 0.5, 0.25], ["La", "16k", 0.0905, 0.2204, 0], ["Zn", "4a", 0, 0, 0.25], ["Zn", "8h", 0.1604, 0.6604, 0]], "relaxed_in": "r²SCAN", "starting_structure": "a calculated one from the Alexandria database"}, "values": {"plasma_frequency_eV": 2.44, "rms_fermi_velocity_1e5_m_per_s": 2.79, "resistivity_times_mean_free_path_1e-16_ohm_m2": 25.2, "lowest_plasma_frequency_eV": 2.12, "highest_plasma_frequency_eV": 2.99, "resistivity_times_mean_free_path_along_best_axis_1e-16_ohm_m2": 18.3, "resistivity_times_mean_free_path_along_worst_axis_1e-16_ohm_m2": 31.0, "spin_polarisation_of_current_percent": 12}, "ground_state": {"method": "r²SCAN", "program": "dft", "energy_above_hull_meV_per_atom": 60, "magnetic_order": "ferromagnetic"}, "notes_on_the_results": {"notes": ["The plasma frequency is 2.12 eV in the ab plane and 2.99 along c, with a root mean square of 2.44.", "The resistivity times λ is 31.0 × 10⁻¹⁶ Ω m² in the ab plane and 18.3 along c, with a harmonic mean of 25.2.", "The mean plasma frequency is 1.83 eV for the majority spin and 1.62 eV for the minority spin, which add in squares. In these sums the two spins have 0.43 and 0.41 states per eV and atom, with root-mean-square velocities of 2.92 and 2.66 × 10⁵ m/s. With one relaxation time, the current's spin polarisation is 12%, in favour of the majority spin.", "The remaining notes are on the crystal's structure and ground state.", "Another structure of this formula, one from Alexandria in space group P4/mmm, lies 57 meV per atom below the crystal.", "DFT often gives a metal weak moments that the real one lacks, so this one's may not be real."]}, "run_times": {"this_property": ["r²SCAN single point with band energies, 10 runs (16 atoms, 192 k-points, spin-polarised): from 74 s (bands at 134 k-points) to 5.0 min (bands at 414 k-points) on 16 vCPUs (Intel Xeon), summing to 29 min.", "BoltzTraP2, band interpolation and Boltzmann transport, 5 runs (16 atoms): from 3 s (30 bands, 26 irreducible k-points) to 14 s (32 bands, 828 irreducible k-points) on 4 vCPUs (AMD EPYC), summing to 29 s.", "Together these used 7.9 vCPU-hours."]}}